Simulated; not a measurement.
{"formula": "Mn3VO6", "space_group": "Cmc2_1", "property": "orbital make-up of the electronic states", "method": {"name": "r²SCAN+U (U = 1.7 eV on Mn and 1 eV on V), with Löwdin's projections of the states", "program": "our DFT code", "known_error": "In our tests on eleven compounds of Cr to Ni, VASP's U, which acts on other orbitals than our DFT code's, gave the d states 1 to 9 points more of the valence edge, in one made the lowest empty state another band's, and moved the d states' centre up by up to 0.4 eV and the anion's p down by up to 0.6 in the five where those were compared, while another choice of orbitals often changes a share by 10 to 60% of itself."}, "notes": ["Our DFT code projects the states on free atoms' orbitals, made orthogonal by Löwdin's method, and our own script averages over energy, so counts and shares are approximate.", "A shell's centre is the mean energy of the middle 80% of its filled states, over all its element's atoms, and its marks are the means around their 10% and 90% points. Its count includes its share of the bonds, so a formally empty shell has one too.", "What a shell has below the lowest energy that is counted, as in the 2s bands of N, O and F, is left out, so its count can be short.", "Energies are from the valence-band top, and states are counted down to −12 eV. A shell may have gaps between its marks, so its centre is a mean and needn't be a level. Weight in a distant band can pull a mark far out, and the centre too.", "The U lowers the filled states of the shell that it acts on and raises the empty ones, so these figures depend on its size.", "The shares of the highest filled and the lowest empty state are means over any states that are degenerate with them. Those within 0.3 eV can differ, since a flatter band nearby can outweigh that state.", "The rest of the states lies in shells that aren't named, such as most elements' outer s, or in no orbital, as between the atoms. Most metals' empty p shells aren't projected on, so their neighbours' counts and shares take in part of that weight.", "The remaining notes are on the crystal's structure and ground state.", "In our tests on oxides, the gap in r²SCAN with a U missed measured ones by 0.5 eV on average, and was about as often too wide as too narrow.", "r²SCAN+U can choose the wrong magnetic order, or give one to a crystal that really has none."], "caution": "The crystal's structure or ground state is in some doubt; see the notes after the results.", "values": {"filled_shells": {"Mn 3d": {"electrons_per_atom": 5.1, "centre_eV": -2.88, "lower_mark_eV": -5.4, "upper_mark_eV": -0.7}, "V 3d": {"electrons_per_atom": 3.0, "centre_eV": -4.66, "lower_mark_eV": -5.9, "upper_mark_eV": -1.9}, "O 2p": {"electrons_per_atom": 5.0, "centre_eV": -3.78, "lower_mark_eV": -5.7, "upper_mark_eV": -1.5}}, "shares_within_0.3_eV_of_the_valence_band_top_percent": {"Mn 3d": 50, "O 2p": 42, "V 3d": 5, "the rest": 3}, "shares_within_0.3_eV_of_the_conduction_band_bottom_percent": {"Mn 3d": 55, "O 2p": 35, "V 3d": 3, "the rest": 7}, "shares_of_the_highest_filled_state_percent": {"Mn 3d": 49, "O 2p": 45, "V 3d": 3, "the rest": 3}, "shares_of_the_lowest_empty_state_percent": {"Mn 3d": 58, "O 2p": 33, "V 3d": 1, "the rest": 8}}, "structure": {"cell": {"a": 8.539, "b": 10.098, "c": 5.384}, "sites": [["Mn", "4a", 0, 0.0455, 0], ["Mn", "8b", 0.2032, 0.3765, 0.0528], ["V", "4a", 0, 0.3324, 0.5713], ["O", "4a", 0, 0.263, 0.8683], ["O", "4a", 0, 0.4996, 0.1143], ["O", "8b", 0.1505, 0.0083, 0.2565], ["O", "8b", 0.163, 0.2826, 0.4129]], "relaxed_in": "r²SCAN+U (U = 1.7 eV on Mn and 1 eV on V)", "starting_structure": "a calculated one from the Alexandria database"}, "ground_state": {"method": "r²SCAN+U", "program": "our DFT code", "energy_above_hull_meV_per_atom": 44, "magnetic_order": "antiferromagnetic"}, "notes_on_the_results": {"notes": ["The remaining notes are on the crystal's structure and ground state.", "The electrons with a U may settle in several states, and this is the lowest that a search found in this cell."]}, "run_times": {"this_property": ["Our DFT code, r²SCAN+U single point with density of states (20 atoms, 80 k-points, 891-point k-mesh for the density of states, spin-polarised): 2.5 min on 16 vCPUs (AMD EPYC)."]}}